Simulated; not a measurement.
{"formula": "CuGaO2", "space_group": "R-3m", "property": "the optical frequencies, with the atoms that move in each", "method": {"name": "lattice dynamics at Γ, starting from the crystal as relaxed in HSEsol", "program": "our DFT code", "run_in": "HSEsol", "as_run": ["Our DFT code calculated the vibrations at Γ by perturbation theory in HSEsol, for the relaxed crystal."], "in_general": "The harmonic frequencies at the zone centre of the primitive cell are calculated in the ground state's own method and magnetic order, for a metal or an insulator. They leave out the longitudinal shift, anharmonicity and the rest of the zone, so they can't show that a crystal is stable. Against 15 or more crystals' measurements, r²SCAN's and HSE06's highest frequency was typically 2 or 3% off, more if soft. Our DFT code gives the force constants, or VASP the forces on displaced atoms, from which our own scripts take them. The scripts impose the crystal's symmetry and the acoustic sum rule, and find the modes."}, "notes": ["Our DFT code calculated the vibrations at Γ by perturbation theory in HSEsol, for the relaxed crystal."], "structure": {"cell": {"a": 2.95, "c": 16.987}, "sites": [["Cu", "3a", 0, 0, 0], ["Ga", "3b", 0, 0, 0.5], ["O", "6c", 0, 0, 0.108]], "relaxed_in": "HSEsol", "starting_structure": "a calculated one from the Materials Project"}, "values": {"lowest_optical_vibration_at_Γ_in_cm⁻¹": 133, "highest_vibration_at_Γ_without_the_longitudinal_shift_in_cm⁻¹": 750}, "notes_on_the_results": {"notes": ["Optical vibrations at Γ in cm⁻¹, each with the element that has the largest share of its kinetic energy: 133 (×2, 60% Cu), 356 (52% Ga), 377 (×2, 100% O), 394 (×2, 75% O), 649 (80% O), 750 (100% O). In a polar crystal these are the transverse frequencies.", "Each element's frequency in cm⁻¹, if one of its atoms moved in every primitive cell, all in step, with the other atoms held, as a root mean square over sites and directions: Cu 221, Ga 242 and O 486. That leaves out the forces between an atom and its own copies, the nearest 3.0 Å away, so an atom that moved alone could be far faster. The root mean square of all the frequencies at Γ, with the three acoustic ones as zero, is 381 cm⁻¹."]}, "run_times": {"this_calculation": ["Our DFT code, HSEsol DFPT Γ-point phonons with their ground state (4 atoms, 432 k-points): 4.8 min on 16 vCPUs (AMD EPYC)."]}}